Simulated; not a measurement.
{"formula": "NiRh2Ir8", "space_group": "C2/m", "property": "Bader charges", "method": {"name": "r²SCAN, with Bader's analysis of the density", "program": "our DFT code", "known_error": "In our tests on over 100 crystals, our DFT code's and VASP's mean charges of an element differed by 0.01 e in the median, and by about 0.3 e at most, in perchlorates, where our DFT code's match a calculation with all the electrons."}, "notes": ["A Bader charge is not an oxidation state: in a salt it's usually smaller, and in an alloy it also counts how the atoms share the space.", "Our own script averages the atoms' charges, and gives any maximum of the density on a bond between two like atoms of a non-metal or metalloid to those atoms.", "Electrons between the atoms, as in an electride, count as an atom's unless the density has a maximum there.", "The values leave out spin–orbit coupling."], "caution": "The crystal's structure or ground state is in some doubt; see the notes after the results.", "values": {"mean_charges_e": {"Ni": 0.35, "Rh": 0.11, "Ir": -0.07}, "mean_basin_volumes_Å3": {"Ni": 9.7, "Rh": 12.8, "Ir": 14.6}}, "structure": {"cell": {"a": 13.743, "b": 3.805, "c": 6.03, "beta": 105.24}, "sites": [["Ni", "2a", 0, 0, 0], ["Rh", "4i", 0.2707, 0, 0.3599], ["Ir", "4i", 0.0901, 0, 0.4575], ["Ir", "4i", 0.1806, 0, 0.9055], ["Ir", "4i", 0.3647, 0, 0.82], ["Ir", "4i", 0.4556, 0, 0.2697]], "relaxed_in": "r²SCAN", "starting_structure": "a calculated one from the Alexandria database"}, "ground_state": {"method": "r²SCAN", "program": "our DFT code", "energy_above_hull_meV_per_atom": 20, "magnetic_order": "antiferromagnetic", "kind_of_order_is_decided_in_this_method": false}, "notes_on_the_results": {"notes": ["The remaining notes are on the crystal's structure and ground state.", "The magnetic order is undecided, since the lowest states are too close to rank with confidence. Only some starts reach its moments, and DFT often gives such a metal moments that the real one lacks, so this one's may not be real.", "Spin–orbit coupling takes the ground state's largest spin moment from 0.38 to 0.10 μB."]}, "run_times": {"this_property": ["Our DFT code, r²SCAN single point with Bader charges (22 atoms, 300 k-points, spin-polarised): 1.7 min on 16 vCPUs (AMD EPYC)."]}}